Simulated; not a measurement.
{"formula": "Ta2RuPdSn2", "space_group": "I-42d", "property": "electric field gradients and quadrupole couplings", "method": {"name": "r²SCAN", "program": "dft", "known_error": "In our tests on 74 crystals, 83 quadrupole couplings of various elements lay typically 10% from the measured ones, and within 25% four times in five, though small ones can be far off."}, "notes": ["The gradients are for atoms at rest. Vzz is the tensor's principal value of largest size. A coupling is the size of eQVzz/h, for the isotope's tabulated quadrupole moment Q (Stone, IAEA, INDC(NDS)-0833, 2021).", "Spin–orbit coupling is left out, which can move the gradients at and beside Ta and Sn. In our tests it moved some heavy elements' by next to nothing, and Bi's in Bi₂Se₃ by over half.", "The remaining notes are on the crystal's structure and ground state.", "In an intermetallic compound, boride, carbide or silicide of a transition metal, the gap in r²SCAN can be too wide as well as too narrow."], "caution": "Some of these results are doubtful; see the notes after them.", "values": {"sites": {"Ta": {"Vzz_1e21_V_per_m2": -9.25, "asymmetry": 0.82, "isotope": "181Ta", "quadrupole_coupling_size_MHz": 709, "highest_NQR_line_MHz": 141}, "Ru": {"Vzz_1e21_V_per_m2": 1.15, "asymmetry": 0.0, "Vzz_axis": "along c", "isotope": "101Ru", "quadrupole_coupling_size_MHz": 12.8, "highest_NQR_line_MHz": 3.85}, "Pd": {"Vzz_1e21_V_per_m2": null}, "Sn": {"Vzz_1e21_V_per_m2": -3.73, "asymmetry": 0.84}}}, "structure": {"cell": {"a": 6.193, "c": 12.35}, "sites": [["Ta", "8d", 0.239, 0.25, 0.125], ["Ru", "4a", 0, 0, 0], ["Pd", "4b", 0, 0, 0.5], ["Sn", "8d", 0.7486, 0.25, 0.125]], "relaxed_in": "r²SCAN", "starting_structure": "a calculated one from the Open Quantum Materials Database"}, "ground_state": {"method": "r²SCAN", "program": "dft", "energy_above_hull_meV_per_atom": 50, "magnetic_order": "none"}, "notes_on_the_results": {"notes": ["In 10²¹ V/m², Vzz comes out as −1.0 (asymmetry 0.00) at Pd. That isn't given as a value, since it's what is left of large parts that cancel, on which our codes have disagreed.", "By Löwdin's projections, Ru's d orbitals hold 7.45 electrons, and dxy + dx²−y² − (dxz + dyz)/2 − dz² is +0.03, with z along the axis of Vzz. These counts move charge from anions to cations, so they compare only between sites with like neighbours, and to about 0.03 electron. A positive imbalance makes Vzz more positive, but uneven p orbitals, which aren't counted, often outweigh it.", "Where the asymmetry is near 1, Vzz's sign and axis say little."]}, "run_times": {"this_property": ["r²SCAN single point with electric field gradients (12 atoms, 144 k-points): 20 s on 4 vCPUs (AMD EPYC).", "r²SCAN single point (12 atoms, 144 k-points): 26 s on 4 vCPUs (AMD EPYC).", "Together these used 3.1 vCPU-minutes."]}}